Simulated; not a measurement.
{"formula": "CoSb3", "space_group": "Im-3", "property": "the elastic constants, and the bulk, shear and Young's moduli", "method": {"name": "small strains, starting from the crystal as relaxed in r²SCAN+D3", "program": "our DFT code", "run_in": "r²SCAN+D3", "as_run": ["Our DFT code strained the relaxed crystal, in r²SCAN+D3."], "in_general": "The cell is strained slightly along each independent direction, its atoms are relaxed, and the elastic constants are read from the stresses, in the ground state's own method and magnetic order. The moduli are Hill's means for a dense polycrystal at 0 K. They say how a perfect crystal gives at first, and nothing of when it yields or breaks. Our DFT code, VASP or ABINIT gives the forces and stresses, and our own scripts fit the constants to them. Outside our DFT code they also relax the atoms, and they correct VASP's stress for its cutoff."}, "notes": ["Our DFT code strained the relaxed crystal, in r²SCAN+D3."], "values": {"bulk_modulus_in_GPa": 97, "shear_modulus_in_GPa": 68, "Young's_modulus_in_GPa": 166}, "structure": {"cell": {"a": 9.003}, "sites": [["Co", "8c", 0.25, 0.25, 0.25], ["Sb", "24g", 0, 0.1586, 0.3339]], "relaxed_in": "r²SCAN+D3", "starting_structure": "a measured one from the Crystallography Open Database"}, "notes_on_the_results": {"notes": ["Elastic constants in GPa (atoms relaxed under strains of about 1%): C₁₁ = 210, C₁₂ = 39.9, C₄₄ = 58.8.", "A polycrystal, by Hill's mean: bulk modulus 96.6 GPa, shear modulus 68.2 GPa, Young's modulus 166 GPa, Poisson's ratio 0.21."]}, "run_times": {"this_calculation": ["Our DFT code, r²SCAN+D3 relaxation in a fixed cell for the elastic constants, 2 runs (16 atoms, 9×9×9 k-mesh, 4 steps): 4.2 to 5.3 min each on 16 vCPUs (Intel Xeon)."]}}